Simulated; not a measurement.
{"formula": "ThNBr", "space_group": "P4/nmm", "property": "point defect", "of": {"defect": "Mn on Th's site"}, "method": {"name": "r²SCAN+rVV10 supercell at one k-point, searched from several starting structures in PBEsol, relaxed in VASP, given its energies by single points in our DFT code, corrected for its size, and set against HSE06's band edges", "program": "VASP 6.6.1 for the supercells' structures, with our DFT code for their energies, our DFT code for the band edges and the permittivity, and pydefect 0.10.1 for the correction", "known_error": "Twenty-nine levels of Ti to Cu, nearly all in tetrahedral semiconductors, were 0.2 eV from measured ones on average, but both in gaps of over 3.5 eV were 0.8 too high; formation energies were 0.5 eV off for Schottky and Frenkel pairs, nearly all in halides, and a like calculation of neutral oxygen vacancies was 0.8 eV off. All those tests but the oxygen vacancies' had VASP's energies for the supercells, and not our DFT code's. The cells weren't relaxed again in our DFT code, which would usually change the energies only slightly. A capture's relaxation and emission peak are more sensitive to that."}, "notes": ["Charges from +3 to −3 were calculated, in a supercell of 48 atoms whose images lie 11.2 Å apart. There, at one mean-value k-point, away from Γ, VASP relaxed 34 defect structures with PBEsol, and then, with r²SCAN+rVV10, the best at each charge that the defect held. A relaxation stops, often at its first step in the second functional, once it is predicted to gain under 4 meV more in the first or 8 meV in the second, and that gain is counted. One that runs out of steps may have up to 50 meV left. The size correction (after Kumagai and Oba) uses a static permittivity of 11 to 25 by axis.", "Where Mn has a partly filled d or f shell, its levels are less sure, since r²SCAN misplaces such a shell. Much of the conduction-band bottom lies on Th, whose 5f levels r²SCAN+rVV10 misplaces, so the defect's levels are less sure than usual.", "The remaining notes are on the crystal's structure and ground state.", "The gap in r²SCAN+rVV10 is typically 20 to 30% too narrow, by our tests."], "caution": "Some of these results are doubtful; see the notes after them.", "values": {"host_band_gap_eV": 3.63, "stable_charges": [2, 1, -1, -2], "further_charges_may_be_stable": true, "transition_levels": [{"charges": "+2/+1", "above_valence_band_eV": null, "below_conduction_band_eV": null}, {"charges": "+1/-1", "above_valence_band_eV": null, "below_conduction_band_eV": null}, {"charges": "-1/-2", "above_valence_band_eV": 2.84, "below_conduction_band_eV": 0.78}], "formation_energy_with_fermi_level_at_valence_band_top_eV": {"+3": 1.85, "+2": 1.68, "+1": null, "0": 2.62, "-1": 3.1, "-2": 5.94}, "formation_energy_with_fermi_level_in_mid_gap_eV": 1.29, "growth_for_these_energies": {"favours_the_defect": "most", "chemical_potentials_from_elements_at_0_K_eV": {"Mn": -0.38, "Th": -4.14}, "in_equilibrium_with": ["N₂ gas at 1000 K and 1 bar", "solid MnBr₂ from the Materials Project", "solid Mn₃N₂ from the Materials Project"]}, "unpaired_electrons": {"+2": 1, "+1": 2, "-1": 4, "-2": 5}, "capture_of_a_carrier": {"charge_before": -2, "captures": "hole", "zero_phonon_line_eV": 2.84, "relaxation_energy_eV": null, "mean_phonon_energy_meV": null, "huang_rhys_factor": null, "classical_barrier_to_nonradiative_capture_eV": null, "emission_peak_if_radiative_eV": null, "emission_width_at_300_K_eV": null}}, "structure": {"origin_choice": 2, "cell": {"a": 4.093, "c": 7.585}, "sites": [["Th", "2c", 0.25, 0.25, 0.1514], ["N", "2a", 0.75, 0.25, 0], ["Br", "2c", 0.25, 0.25, 0.6334]], "relaxed_in": "r²SCAN+rVV10", "starting_structure": "a calculated one from the Materials Project"}, "ground_state": {"method": "r²SCAN+rVV10", "program": "our DFT code", "energy_above_hull_meV_per_atom": 0, "magnetic_order": "none"}, "notes_on_the_results": {"notes": ["Aligned by the mean electrostatic potential, HSE06's valence-band top lies 0.43 eV below r²SCAN+rVV10's, and its conduction-band bottom 0.33 eV above r²SCAN+rVV10's, whose gap is 2.87 eV with the supercell's settings. These values leave out spin–orbit coupling, which hardly changes the ground state's gap. Unless it is said below, a deep level stays put while those edges move, so its depth changes by that edge's shift.", "The formation energies and levels are from single points in our DFT code with r²SCAN+rVV10, at the same k-point, on the structures that VASP relaxed: the perfect cell's and the defect's at charges of +3, +2, +1, 0, −1, −2 and −3. The elements' energies are our DFT code's too, as the chemical potentials are. The structures, the spins, the orbitals that decide which states count and the relaxation that follows a capture are VASP's. So are r²SCAN's own gap and band edges above.", "It isn't clear whether one of its orbitals shifts with a band edge from r²SCAN to HSE06, which leaves its level (+2/+1) unsettled.", "At a charge of +2, with one unpaired electron and 63% of the atoms' spin on one Mn, it has 4 N at 1.87 to 1.90 Å, where Th had 4 N at 2.35 Å and 4 Br at 3.32 Å (of which 4 Br are now 4.05 to 4.09 Å away), and lies 1.3 Å off the site. At a charge of +1, with two unpaired electrons and 73% of the atoms' spin on one Mn, it has 4 N at 1.90 to 1.96 Å, where Th had 4 N at 2.35 Å and 4 Br at 3.32 Å (of which 4 Br are now 3.98 to 4.01 Å away), and lies 1.1 Å off the site. At a charge of −1, with four unpaired electrons and 95% of the atoms' spin on one Mn, it has 4 N at 2.01 Å, where Th had 4 N at 2.35 Å and 4 Br at 3.32 Å (of which 4 Br are now 3.92 Å away), and lies 1.0 Å off the site. At a charge of −2, with five unpaired electrons and 93% of the atoms' spin on one Mn, it has 4 N at 2.15 Å, where Th had 4 N at 2.35 Å and 4 Br at 3.32 Å (of which 4 Br are now 3.74 Å away), and lies 0.7 Å off the site.", "At a charge of −2 the defect can capture a hole from the valence-band top, which frees 2.84 eV. The energy that the atoms then give to phonons is too sensitive to the small forces that were left on the initial structure, so it isn't given, and nor is what follows from it. Any error in HSE06's gap passes into these energies. Transitions within Mn's own d or f shells weren't calculated.", "These numbers aren't settled, and are only for information. With the Fermi level at the valence-band top, the formation energy came out at 1.94 eV at a charge of +1. Counted from the valence-band top, the runs put the level (+2/+1) at 0.27 eV and the level (+1/−1) at 0.58 eV.", "With the Fermi level at the valence-band top, the formation energy is 10.78 eV at a charge of −3. By these runs that charge is never stable, and in a larger cell the defect may not keep it.", "Br₂ and N₂ are taken as no richer than at 1000 K and 1 bar, and all else is at 0 K. With the Fermi level less than 0.65 eV below the conduction-band bottom its energy is below zero, so it would form until it had pushed the Fermi level back.", "At a charge of +3, where it isn't stable, the last carriers may be the band's own, which only so small a cell holds near the defect. Only the nearest neighbours are listed, so longer bonds may be left out. HSE06 often makes so wide a gap too narrow, by a few tenths of an eV or, in the widest, by over 2 eV, so levels may lie further from one edge or both than is given, and one just inside the true gap may be missed. The edges' error also passes into the formation energies of charged states, and of those with a shallow or localised carrier.", "The remaining notes are on the crystal's structure and ground state.", "The crystal's strongest bonds, judged by their lengths, formed layers before its relaxation, and now form a three-dimensional network."]}, "run_times": {"this_property": ["Our DFT code, r²SCAN single point, 2 runs (6 atoms): 5 s (64 k-points) and 7 s (294 k-points) on 4 vCPUs (AMD EPYC).", "Our DFT code, r²SCAN single point with band energies, 2 runs (6 atoms, 64 k-points): 6 s (bands at 10 k-points) and 8 s (bands at 67 k-points) on 4 vCPUs (AMD EPYC).", "Our DFT code, HSE06 single point with band energies (6 atoms, 64 k-points, bands at 1 k-point): 24 s on 16 vCPUs (AMD EPYC).", "Our DFT code, r²SCAN single point with band energies (6 atoms, 144 k-points, bands at 4 k-points): 8 s on 4 vCPUs (AMD EPYC).", "Our DFT code, r²SCAN DFPT Γ-point phonons, permittivity and Born charges with their ground state (6 atoms, 64 k-points, further k-points of its own for the field's response): 33 s on 4 vCPUs (AMD EPYC).", "pydefect, finite-size charge corrections, 39 runs: 1 to 4 s each on 4 vCPUs, summing to 85 s.", "Our DFT code, r²SCAN+rVV10 single point, 8 runs (48 atoms, 1 k-point): from 23 s to 2.6 min (spin-polarised, charged cell) on 4 vCPUs (Intel Xeon), summing to 13 min.", "Our DFT code, r²SCAN+rVV10 single point with band energies (6 atoms, 144 k-points, bands at 4 k-points): 7 s on 4 vCPUs (Intel Xeon).", "Its runs, timed or not, include those on the perfect crystal, and any on an element, but not those behind its hull of competing phases."]}}